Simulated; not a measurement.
{"step": "AlH(N(CH3)2)* → Al(N(CH3)2)* + H*", "face": "θ-CuAl₂(101)", "about": "Part of a network of reactions for the thermal atomic layer deposition of CuAl2 on itself. The slab was cut from the crystal at rev-vdW-DF2's lattice (a = 6.044, c = 4.870 Å), and is 6.3 Å thick, with its lowest 42% of atoms held and Al and Cu outermost. In rev-vdW-DF2 its surface energy is 20% above that of the lowest face that was tried, (001), at chemical potentials midway between those of the film's equilibria with its two neighbouring solids. In rev-vdW-DF2's tests of this slab with Cl, CO and an adatom, a finer k-mesh than the energies' moved an energy of adsorption by up to 0.03 eV (2.5%), a wider cell (where the site was the same) by 0.01 eV (1.1%), and more held layers by 0.11 eV (10.4%), where the percentages are of those energies' mean size. By rev-vdW-DF2's static energies this ending would take up more Al even at the film's Al-poor limit, so a lone fragment here binds to a face that would probably be partly covered. The film is taken to be this form of the crystal, though it may grow in another, or be amorphous.", "method": "Plane-wave PAW DFT in our DFT code. rev-vdW-DF2 made the structures and vibrations, from starts that learned potentials proposed, and r²SCAN+rVV10, optB88-vdW and RPBE are single points on those structures. optB88-vdW is close kin to rev-vdW-DF2, so their agreement shows little, and RPBE has no dispersion, so it binds large fragments too weakly. A star marks what is adsorbed. Each fragment is alone in its cell on a clean face, where a film that grows is crowded and rough. Energies are electronic, with no zero-point energy unless they say so. The slab is Al48Cu24, with its lowest 30 atoms held, in a cell of 1.41 nm² by 22.5 Å, with a dipole correction. Its k-mesh is 2×2 shifted for structures and 3×3 shifted for energies, which are extrapolated from a Gaussian smearing of 0.2 eV. Each energy had a search for lower electronic states. rev-vdW-DF2's also tested for a magnet, and the other methods have spin only where it found one. Wavenumbers are with the slab held still, so by the reduced mass the stretch of a bond to one of its atoms is too low, by up to about half where that atom is much the lighter. Reactants and products are each at their lowest found, and apart, from runs that aren't among those timed here. Atoms count as bonded within 1.22 times the sum of their covalent radii plus 0.1 Å, and hollows of different stacking aren't told apart.", "search": "The learned potential PET-MAD began 18 scans and 40 guesses with the bonds half made, and refined the lowest, which it also tried at 24 other places. Another learned potential climbed from 32 copies of the lowest tops. DFT tried 3 of the lowest paths, and a lower one may exist. Moves between sites and conformers are taken to be faster than the step. One calculator jumped between all these structures, which is the likely cause of any warning on its trajectory's energy.", "known_errors": ["Against 15 barriers of small molecules on Ru, Rh, Ir and NiAl, derived from measurements (three are those of functionals that match molecular beams, one of them RPBE), the mean absolute error was 0.41 eV (46% of the mean size) in rev-vdW-DF2, 0.50 (55%) in r²SCAN+rVV10, 0.35 (39%) in optB88-vdW and 0.16 (18%) in RPBE. On average rev-vdW-DF2 put the 7 from the gas 0.56 eV (77%) too low, the 5 splittings on the surface 0.29 eV (31%) too low and the 3 recombinations 0.28 eV (22%) too high. In rev-vdW-DF2, 29 differences between them of over 0.2 eV (0.87 on average) were 58% off, and 86% had the right sign. So rev-vdW-DF2 missed our pass mark (0.2 eV and 25%, with differences under 50% off and 85% right in sign). RPBE met it. Trends between faces are barely tested. No measured case had a halogen, a precursor or a large ligand, or was on Mo or a silicide.", "In all 26 whole reactions that were checked against tabulated enthalpies (of metal halides, carbonyls and RuO₄), all four methods put the way from the gaseous precursor to the film too far uphill, by a mean 1.6 to 1.9 eV a molecule (47% to 57% of the mean size). Their spread doesn't show this error, and how it's shared among the steps is unknown.", "A random 162 steps were searched again on PET-MAD alone, about three times as hard and from another seed. In rev-vdW-DF2 its top was over 0.1 eV lower (about 14% of a typical barrier) in 24, and that much higher in 11. Only 10 of the lower ones were converged saddles that lead to the products, and those were at most 0.5 eV lower.", "As a test of the program alone, VASP made r²SCAN+rVV10 single points on the same structures for 1099 steps of smaller fragments without spin. Its barriers differed from our DFT code's by a mean 0.004 eV (0.6% of their mean size), and by at most 0.03."], "outcome": "The top is a saddle that was converged on DFT's forces, with a negative curvature along its mode. DFT relaxations from its two sides gave the structures before and after it. Those could stop at 0.05 eV/Å, so either may be a shelf and no true minimum.", "top_above_the_reactants_eV": {"rev-vdW-DF2": 0.63, "r²SCAN+rVV10": 0.59, "optB88-vdW": 0.75, "RPBE": 0.63, "range": "0.16 eV, 25% of their mean size (0.16 eV without RPBE)"}, "reaction_energy_eV": {"rev-vdW-DF2": -0.06, "r²SCAN+rVV10": -0.23, "optB88-vdW": 0.05, "RPBE": -0.11, "range": "0.28 eV, 249% of their mean size (0.28 eV without RPBE)", "signs": "differ"}, "rates": {"about": "By transition-state theory, at kT/h over the highest in free energy of the top and the two sides, with no tunnelling, diffusion or count of equivalent paths. Where two fragments meet, a constant is per site, and is to be multiplied by both coverages. The adsorbate's atoms vibrate harmonically on a rigid slab, with imaginary modes and those under 50 cm⁻¹ raised to that, which understates the entropy of what is loosely bound.", "°C": [200, 300, 400], "forward": {"rev-vdW-DF2_zero_point_change_to_the_top_eV": -0.05, "rev-vdW-DF2_prefactor_over_the_top_at_300_°C_per_s": "7.2e+12", "log10_rate_constant_per_s": {"rev-vdW-DF2": [6.6, 7.8, 8.6], "r²SCAN+rVV10": [7.1, 8.2, 8.9], "optB88-vdW": [5.4, 6.7, 7.7], "RPBE": [6.6, 7.8, 8.6], "range": [1.7, 1.5, 1.2], "range_without_RPBE": [1.7, 1.5, 1.2]}}, "backward": {"rev-vdW-DF2_zero_point_change_to_the_top_eV": -0.04, "rev-vdW-DF2_prefactor_over_the_top_at_300_°C_per_s": "1.1e+13", "log10_rate_constant_per_s": {"rev-vdW-DF2": [6.1, 7.4, 8.3], "r²SCAN+rVV10": [4.7, 6.2, 7.3], "optB88-vdW": [6.0, 7.2, 8.2], "RPBE": [5.5, 6.9, 7.8], "range": [1.4, 1.2, 1.0], "range_without_RPBE": [1.4, 1.2, 1.0]}}}, "in_rev-vdW-DF2": {"apart": {"AlH(N(CH3)2)*": "Al to 1 Al and 1 Cu; N to 1 Al", "Al(N(CH3)2)*": "Al to 5 Al and 1 Cu; N to 1 Al", "H*": "H to 1 Al and 1 Cu"}, "along_the_path": {"before": {"eV_against_the_top_on_the_structures_mesh": -0.24, "parting_Al1–H11_Å": 1.75, "bonded": "Al to 4 Al and 1 Cu; N to 1 Al; H to 1 Cu"}, "top": {"eV_against_the_top_on_the_structures_mesh": 0.0, "parting_Al1–H11_Å": 2.47, "bonded": "Al to 4 Al and 1 Cu; N to 1 Al; H to 1 Cu"}, "after": {"eV_against_the_top_on_the_structures_mesh": -0.31, "parting_Al1–H11_Å": 3.52, "bonded": "Al to 5 Al and 1 Cu; N to 1 Al; H to 1 Al and 1 Cu"}}, "at_the_top": {"bonds_to_the_slab_Å": {"Al1–Cu(s)": [2.41], "Al1–Al(s)": [2.69, 2.7, 2.7, 3.0], "N6–Al(s)": [2.09], "H11–Cu(s)": [1.55]}, "own_bonds_Å": {"Al1–N6": 1.94, "C2–N6": 1.49, "N6–C7": 1.49}, "bader_charge_e": -0.23, "bader_charges_e": {"Al1": 0.95, "C2": 0.28, "N6": -1.52, "C7": 0.27}, "work_function_eV": {"clean": 4.6, "with_it": 3.95}, "d_band_centre_of_the_bonded_atoms_when_clean_eV": -3.3, "largest_move_of_a_slab_atom_Å": 0.74, "wavenumbers_cm-1": "574i 90 123 139 179 186 205 218 233 282 320 340 400 519 866 1006 1074 1081 1132 1196 1383 1408 1413 1434 1435 1452 1643 2905 2906 2968 2973 2993 2995", "structure_Å": "Al1 0.00 0.00 0.72; C2 -0.23 -2.27 2.52; H3 0.36 -1.77 3.30; H4 0.46 -2.81 1.85; H5 -0.89 -3.01 2.99; N6 -1.03 -1.28 1.75; C7 -1.98 -0.62 2.70; H8 -1.43 -0.11 3.50; H9 -2.65 -1.38 3.15; H10 -2.61 0.11 2.16; H11 2.27 -0.86 1.22; Al(s) 0.12 -0.34 -1.95; Al(s) -1.90 1.21 -0.76; Cu(s) 2.17 -0.37 -0.25; Al(s) -2.08 -2.08 0.13; Al(s) 1.22 2.26 -0.08"}}, "run_times": ["a search for a fragment's poses with the learned potential PET-MAD (83 atoms): 674 s on 16 vCPUs (Intel Xeon).", "a search for a step's saddles with the learned potential PET-MAD (83 atoms): 453 s on 16 vCPUs (AMD EPYC).", "rev-vdW-DF2 search for a saddle and its ends in our DFT code, with the learned potential PET-MAD choosing the steps (83 atoms): 760 s on 16 vCPUs (Intel Xeon).", "rev-vdW-DF2 relaxation of a slab in our DFT code (72 atoms): 53 s on 16 vCPUs (Intel Xeon).", "rev-vdW-DF2 single point on a slab in our DFT code, with a search for lower electronic states, 3 runs (72 to 83 atoms): 18 to 316 s each on 16 vCPUs (AMD EPYC, Intel Xeon).", "r²SCAN+rVV10 single point on a slab in our DFT code, with a search for lower electronic states, 2 runs (72 to 83 atoms): 152 to 385 s each on 16 vCPUs (Intel Xeon).", "optB88-vdW single point on a slab in our DFT code, with a search for lower electronic states, 2 runs (72 to 83 atoms): 28 to 42 s each on 16 vCPUs (AMD EPYC).", "RPBE single point on a slab in our DFT code, with a search for lower electronic states, 2 runs (72 to 83 atoms): 21 to 44 s each on 16 vCPUs (AMD EPYC).", "searches for saddles and their ends with a learned potential, and not DFT (83 atoms): 9 s on one shared H100.", "rev-vdW-DF2 force constants of an adsorbate by finite differences in our DFT code, 2 runs (83 atoms): 731 to 785 s each on 16 vCPUs (Intel Xeon)."]}